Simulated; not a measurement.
{"formula": "LaSc3(BO3)4", "space_group": "R32", "property": "orbital make-up of the electronic states", "method": {"name": "r²SCAN, with Löwdin's projections of the states", "program": "our DFT code", "known_error": "In our tests on 61 crystals, our DFT code and VASP agreed within 0.05 eV on a centre and 1 point on a share nine times in ten, but another choice of orbitals often changes a share by 10 to 60% of itself, and typically moves a centre by 0.1 eV, or by 0.3 for an early metal's d and 0.7 for a metal's p."}, "notes": ["Our DFT code projects the states on free atoms' orbitals, made orthogonal by Löwdin's method, and our own script averages over energy, so counts and shares are approximate.", "A shell's centre is the mean energy of the middle 80% of its filled states, over all its element's atoms, and its marks are the means around their 10% and 90% points. Its count includes its share of the bonds, so a formally empty shell has one too.", "What a shell has below the lowest energy that is counted, as in the 2s bands of N, O and F, is left out, so its count can be short.", "Energies are from the valence-band top, and states are counted down to −12 eV. A shell may have gaps between its marks, so its centre is a mean and needn't be a level. Weight in a distant band can pull a mark far out, and the centre too.", "The shares of the highest filled and the lowest empty state are means over any states that are degenerate with them. Those within 0.3 eV can differ, since a flatter band nearby can outweigh that state.", "The rest of the states lies in shells that aren't named, such as most elements' outer s, or in no orbital, as between the atoms. Most metals' empty p shells aren't projected on, so their neighbours' counts and shares take in part of that weight.", "The d shells of La and Sc are wide enough to take in part of the neighbours' states, so their weight in the filled states can be too high.", "The f shell of La is empty in the free atom, so its count is mixed in from other states, and its weight in the filled states depends much on the projection.", "The remaining notes are on the crystal's structure and ground state.", "A crystal with this formula and space group has been made, but this one began from another, predicted structure, and needn't have the same arrangement of atoms.", "The gap in r²SCAN is typically 20 to 30% too narrow, by our tests."], "values": {"filled_shells": {"La 5d": {"electrons_per_atom": 1.1, "centre_eV": -3.35, "lower_mark_eV": -5.8, "upper_mark_eV": -1.2}, "La 4f": {"electrons_per_atom": 0.2, "centre_eV": -2.31, "lower_mark_eV": -5.2, "upper_mark_eV": -0.6}, "Sc 3d": {"electrons_per_atom": 1.1, "centre_eV": -3.16, "lower_mark_eV": -5.6, "upper_mark_eV": -1.2}, "B 2p": {"electrons_per_atom": 1.0, "centre_eV": -4.5, "lower_mark_eV": -5.3, "upper_mark_eV": -2.9}, "O 2p": {"electrons_per_atom": 4.9, "centre_eV": -2.82, "lower_mark_eV": -5.6, "upper_mark_eV": -0.6}}, "shares_within_0.3_eV_of_the_valence_band_top_percent": {"O 2p": 95, "Sc 3d": 2, "B 2p": 1, "the rest": 1}, "shares_within_0.3_eV_of_the_conduction_band_bottom_percent": {"Sc 3d": 83, "B 2p": 7, "O 2p": 3, "La 4f": 2, "La 5d": 2, "the rest": 2}, "shares_of_the_highest_filled_state_percent": {"O 2p": 96, "Sc 3d": 2, "B 2p": 1, "the rest": 1}, "shares_of_the_lowest_empty_state_percent": {"Sc 3d": 80, "B 2p": 11, "O 2p": 4, "La 4f": 2, "La 5d": 1, "the rest": 1}}, "structure": {"cell": {"a": 9.53, "c": 8.478}, "sites": [["La", "3a", 0, 0, 0], ["Sc", "9d", 0.5052, 0, 0], ["B", "3b", 0, 0, 0.5], ["B", "9e", 0.4908, 0, 0.5], ["O", "9e", 0.1452, 0, 0.5], ["O", "9e", 0.6355, 0, 0.5], ["O", "18f", 0.0135, 0.1925, 0.814]], "relaxed_in": "r²SCAN", "starting_structure": "a calculated one from the Materials Project"}, "ground_state": {"method": "r²SCAN", "program": "our DFT code", "energy_above_hull_meV_per_atom": 110, "magnetic_order": "none"}, "notes_on_the_results": {"notes": ["The remaining notes are on the crystal's structure and ground state.", "The crystal lies 110 meV per atom above another structure of this formula, one from the Materials Project in space group C2/c."]}, "run_times": {"this_property": ["Our DFT code, r²SCAN single point with density of states (20 atoms, 5×5×5 k-mesh, 10×10×10 k-mesh for the density of states): 51 s on 16 vCPUs (Intel Xeon)."]}}